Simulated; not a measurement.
{"formula": "MnScSe3", "space_group": "C2/m", "property": "magnetic ground state among collinear orders", "method": {"name": "r²SCAN", "program": "dft", "known_error": "On insulators without a U in our tests, it told rightly whether a magnet has a net moment or is an antiferromagnet in 124 of 135, missed measured ordered moments by 0.4 μB on average, and gave an order to 9 of 22 that really have none. Its competing phases and elements may have used any of our builds. Put on one zero, their energies agreed within 0.13 meV per atom in nine of ten, but about one magnetic run in fifty ended in another state."}, "notes": ["The moments are spins alone, and a site's is that within a sphere whose radius is about 0.4 of its atom's shortest bond.", "A label such as Se2 counts that element's sites, in the structure's order."], "caution": "Some of these results are doubtful; see the notes after them.", "values": {"magnetic_order": "antiferromagnetic", "kind_of_order_is_decided_in_this_method": true, "net_moment_μB_per_formula_unit": 0.0, "site_moments_μB": {"Mn": [3.82, -3.82], "Sc": [0.03, -0.03], "Se2": [0.09, -0.09]}, "list_of_orders": [{"order": "the ground state's order (spins opposed in all of the Mn–Mn pairs at 3.73 Å, all at 3.87 Å, all at 6.45 Å and none at 6.60 Å)", "energy_meV_per_magnetic_atom": -9.8}, {"order": "spins opposed in all of the Mn–Mn pairs at 3.73 Å, all at 3.87 Å, none at 6.45 Å and all at 6.60 Å", "energy_meV_per_magnetic_atom": -7.5}, {"order": "spins opposed in all of the Mn–Mn pairs at 3.73 Å, half at 3.87 Å, half at 6.45 Å and none at 6.60 Å", "energy_meV_per_magnetic_atom": -4.8}, {"order": "spins opposed in all of the Mn–Mn pairs at 3.73 Å, none at 3.87 Å, all at 6.45 Å and all at 6.60 Å", "energy_meV_per_magnetic_atom": -3.6}, {"order": "parallel spins", "energy_meV_per_magnetic_atom": 0}]}, "structure": {"cell": {"a": 6.678, "b": 11.383, "c": 6.596, "beta": 113.07}, "sites": [["Mn", "4g", 0, 0.1617, 0], ["Sc", "4h", 0, 0.3359, 0.5], ["Se", "4i", 0.2083, 0, 0.2622], ["Se", "8j", 0.2272, 0.3216, 0.2357]], "relaxed_in": "r²SCAN", "starting_structure": "a calculated one from the Alexandria database"}, "ground_state": {"method": "r²SCAN", "program": "dft", "energy_above_hull_meV_per_atom": 99}, "notes_on_the_results": {"notes": ["By their coarse meshes of k-points, the list's energies can be several meV off.", "Spins are opposed in all of the Mn–Mn pairs at 3.68 Å and in all at 3.90 Å. The spins form alternating (010) layers, 2.0 to 3.7 Å apart.", "This is the lowest state found from 12 collinear starts. The list's distances and energies, per Mn, are from rougher runs with fewer k-points, on the structure relaxed from parallel spins. With the two compared states relaxed and with the full k-points, this state lies 14.3 meV per Mn below parallel spins. The list leaves out further states, from −2.9 up.", "Calculated moments can open a gap as narrow as this crystal's in one that is really a metal, as r²SCAN's do in TaSe₂, though a real gap may also be wider."]}}